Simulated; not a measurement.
{"formula": "Sr3AgGa3", "space_group": "C2/m", "property": "plasma frequency and Fermi velocity", "method": {"name": "r²SCAN", "program": "The DFT code and BoltzTraP2 26.3.1", "known_error": "In our tests on 28 metals, its plasma frequencies missed the measured ones by 13% in the median and were mostly too high, most of all in the magnets Fe and FeSn, at 1.7 and 2.6 times the measured."}, "notes": ["BoltzTraP2 interpolated the bands from 1030 irreducible k-points. The sums over the Fermi surface are at 300 K, without spin–orbit coupling. The plasma frequency is Drude's, unscreened. All electrons are taken to have one mean free path λ, which isn't calculated. Correlations that make electrons heavier are left out."], "structure": {"cell": {"a": 11.324, "b": 4.774, "c": 15.681, "beta": 109.17}, "sites": [["Sr", "4i", 0.0327, 0, 0.2704], ["Sr", "4i", 0.1793, 0, 0.5738], ["Sr", "4i", 0.3239, 0, 0.8897], ["Ag", "4i", 0.3827, 0, 0.1156], ["Ga", "4i", 0.0683, 0, 0.9521], ["Ga", "4i", 0.3326, 0, 0.2745], ["Ga", "4i", 0.4821, 0, 0.5779]], "relaxed_in": "r²SCAN", "starting_structure": "a calculated one from the Alexandria database"}, "values": {"plasma_frequency_eV": 2.47, "rms_fermi_velocity_1e5_m_per_s": 3.05, "resistivity_times_mean_free_path_1e-16_ohm_m2": 26.9, "lowest_plasma_frequency_eV": 1.49, "highest_plasma_frequency_eV": 2.93, "resistivity_times_mean_free_path_along_best_axis_1e-16_ohm_m2": 19.6, "resistivity_times_mean_free_path_along_worst_axis_1e-16_ohm_m2": 66.0}, "ground_state": {"method": "r²SCAN", "program": "dft", "energy_above_hull_meV_per_atom": 55, "magnetic_order": "none"}, "notes_on_the_results": {"notes": ["The plasma frequency is 2.93 eV along b, 2.75 at 2° from c and 1.49 at 2° from the normal to the bc plane, with a root mean square of 2.47. On their own k-mesh, these sums have 0.72 states per eV and atom at the Fermi level.", "The resistivity times λ is 19.6 × 10⁻¹⁶ Ω m² along b, 22.1 at 4° from c and 66.0 at 4° from the normal to the bc plane, with a harmonic mean of 26.9."]}, "run_times": {"this_property": ["r²SCAN single point with band energies, 7 runs (14 atoms, 120 k-points): from 18 s (bands at 64 k-points) to 59 s (bands at 320 k-points) on 16 vCPUs, summing to 4.5 min.", "BoltzTraP2, band interpolation and Boltzmann transport, 4 runs (14 atoms, 10 bands): from 2 s (64 irreducible k-points) to 6 s (1,030 irreducible k-points) on 4 vCPUs (Intel Xeon), summing to 13 s.", "Together these used 73 vCPU-minutes."]}}